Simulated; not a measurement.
{"fragment": "CH2CNC", "formula": "C3H2N", "covered_by": "CH*, 8 in the cell, or 7.9 a nm²", "face": "Ru(0001)", "about": "Part of a network of reactions for the thermal atomic layer deposition of Ru on itself. The slab was cut from the crystal at rev-vdW-DF2's lattice (a = 2.711, c = 4.276 Å), and is 6.4 Å thick, with its lowest 50% of atoms held. In rev-vdW-DF2's tests of this slab with Cl, CO and an adatom, a finer k-mesh than the energies' moved an energy of adsorption by up to 0.01 eV (0.5%), a wider cell (where the site was the same) by 0.01 eV (0.6%), and more held layers by 0.07 eV (3.3%), where the percentages are of those energies' mean size.", "method": "Plane-wave PAW DFT in our DFT code. rev-vdW-DF2 made the structures and vibrations, from starts that learned potentials proposed, and r²SCAN+rVV10, optB88-vdW and RPBE are single points on those structures. optB88-vdW is close kin to rev-vdW-DF2, so their agreement shows little. RPBE has no dispersion, so it binds large fragments too weakly, to the slab and to each other. A star marks what is adsorbed. Energies are electronic, with no zero-point energy unless they say so. PET-MAD ran with D3 dispersion. The slab is Ru64, with its lowest 32 atoms held, in a cell of 1.02 nm² by 22.5 Å, with a dipole correction. Its k-mesh is 2×2 shifted for structures and 3×3 shifted for energies, which are extrapolated from a Gaussian smearing of 0.2 eV. Each energy had a search for lower electronic states. rev-vdW-DF2's also tested for a magnet, and the other methods have spin only where it found one. In a bond or a structure the slab's atoms are marked (s) and the layer's (l), and z is from the slab's highest atom under the layer alone. Atoms count as bonded within 1.22 times the sum of their covalent radii plus 0.1 Å, and hollows of different stacking aren't told apart. Wavenumbers are with the slab held still, so by the reduced mass the stretch of a bond to one of its atoms is too low, by up to about half where that atom is much the lighter. The layer is held still too, so the stretch of a heavy atom's bond to one of its light atoms can be several times too low. The layer's copies are spectators, and whatever the equation names is added to them. Every structure has that same count, which stay whole on the slab but are arranged anew, and its energy is taken against the layer alone, as its own search arranged it, which needn't be the lowest way. What is added can squeeze the spectators into the rest of a small cell, which can cost more than on a wide face at this coverage. Only a metal atom that is added, bare or in a complex, may bond to spectators, and not if one of its ligands is their like. Any other bond to one counts as another species, and so as another step. Whether such a layer would form, or last at a process's temperature, isn't tested here.", "the_layer_alone_in_rev-vdW-DF2": {"copies_by_their_bonds": {"C to 3 Ru": 8}}, "known_errors": ["Against 9 binding energies of H, O and small molecules on Ru, Rh and Ir, derived from measurements, the mean absolute error was 0.33 eV (29% of the mean size) in rev-vdW-DF2, 0.49 (43%) in r²SCAN+rVV10, 0.33 (29%) in optB88-vdW and 0.29 (25%) in RPBE. In rev-vdW-DF2, all of them were too strong. RPBE's error is mostly that of NH₃ and two alkanes, which it binds too weakly or not at all. In rev-vdW-DF2, 7 differences between them of over 0.2 eV (0.61 on average) were 25% off, and 100% had the right sign. So rev-vdW-DF2 missed our pass mark (0.2 eV and 25%, with differences under 50% off and 85% right in sign). Trends between faces are barely tested. No measured case had a halogen, a precursor or a large ligand, or was on Mo or a compound.", "That check is of clean faces. Among spectators only two values were checked, water's binding among O on Ru and CO's barrier to burning among O on Rh (with 0.44 of a layer, against the measured 0.5), and the mean absolute error was 0.18 eV (20% of the mean size) in rev-vdW-DF2, 0.33 (37%) in r²SCAN+rVV10, 0.18 (21%) in optB88-vdW and 0.27 (30%) in RPBE. These are too few for a pass.", "A lower arrangement may exist. A fragment that is no step's reactant has seldom had such a start.", "Of 161 random states and tops on covered faces, a search twice as long from another seed found one lower by over 0.1 eV for 29 (18%), by 1.12 eV at most, and only a higher one for 25. It found one for 1 of the 2 that had none.", "In 14 random cases with no spin in the narrower cells, VASP's r²SCAN+rVV10 gave the saddles' heights over their two ends within 0.008 eV of this program's on average (1.0% of their mean size), and 0.04 eV at worst."], "search": "The learned potential PET-MAD relaxed 56 starts, and then 32 changes to the lowest. Some were set aside, as a spectator broke up (4 starts); two spectators came within bonding distance (2 starts). Another learned potential relaxed the lowest again. DFT relaxed 3 of the proposed structures.", "reaction": "3 CH4(g) + NH3(g) → CH2CNC* + 6.5 H2(g)", "its_energy_eV": {"covered": {"rev-vdW-DF2": 4.03, "r²SCAN+rVV10": 4.51, "optB88-vdW": 4.15, "RPBE": 5.67, "range": "1.64 eV, 36% of their mean size (0.48 eV without RPBE)", "signs": "agree"}, "clean": {"rev-vdW-DF2": 3.73, "r²SCAN+rVV10": 4.14, "optB88-vdW": 3.83, "RPBE": 5.18}}, "rise_from_the_clean_face_eV": {"rev-vdW-DF2": 0.3, "r²SCAN+rVV10": 0.37, "optB88-vdW": 0.32, "RPBE": 0.49, "range": "0.19 eV, 51% of their mean size (0.07 eV without RPBE)", "signs": "agree"}, "in_rev-vdW-DF2": {"bonded": "C to 3 Ru (×2); N to 1 Ru; C to 1 Ru", "bonded_on_the_clean_face": "C to 3 Ru; N to 1 Ru; C to 2 Ru; C to 1 Ru", "bonds_to_the_slab_Å": {"C1–Ru(s)": [1.98, 2.04, 2.08], "N2–Ru(s)": [2.21], "C3–Ru(s)": [2.09, 2.28, 2.54], "C4–Ru(s)": [2.22]}, "own_bonds_Å": {"C1–N2": 1.35, "N2–C3": 1.4, "C3–C4": 1.44, "C4–H5": 1.09, "C4–H6": 1.1}, "bader_charge_e": -0.88, "bader_charges_e": {"C1": 0.06, "N2": -1.02, "C3": 0.14, "C4": -0.15, "H5": 0.04, "H6": 0.03}, "work_function_eV": {"the_layer_alone": 4.48, "with_it": 4.51}, "wavenumbers_cm-1": "225 241 311 373 420 468 493 568 615 633 882 901 1061 1161 1208 1400 2984 3071", "to_the_nearest_spectators_Å": ["C3–C(l) 2.74", "C1–C(l) 2.87", "C1–C(l) 2.97"], "structure_Å": "C1 0.00 0.00 1.15; N2 0.12 1.11 1.91; C3 1.15 1.98 1.54; C4 1.09 3.35 2.00; H5 2.02 3.82 2.34; H6 0.20 3.62 2.58; Ru(s) 1.23 -0.83 -0.17; Ru(s) -0.23 1.55 -0.22; Ru(s) -1.50 -0.85 0.05; Ru(s) 2.47 1.51 -0.01; Ru(s) 1.13 3.87 -0.16; C(l) 3.84 2.40 1.17; C(l) -2.87 0.00 1.25; C(l) -1.50 -2.56 1.23"}, "run_times": ["a search for a fragment's layers with the learned potential PET-MAD (104 atoms): 704 s on 16 vCPUs (AMD EPYC).", "anneals by molecular dynamics, and relaxations with a learned potential, and not DFT (80 atoms): 97 s on one shared H100.", "relaxations with a learned potential, and not DFT, 2 runs (80 to 86 atoms): 1 s each on one shared H100.", "rev-vdW-DF2 relaxation of a slab in our DFT code, 8 runs (80 to 86 atoms): 40 to 194 s each on 16 vCPUs (AMD EPYC, Intel Xeon).", "rev-vdW-DF2 single point on a slab in our DFT code, with a search for lower electronic states, 5 runs (80 to 86 atoms): 28 to 992 s each on 16 vCPUs (AMD EPYC, Intel Xeon).", "a search for a fragment's poses with the learned potential PET-MAD (70 atoms): 376 s on 16 vCPUs (AMD EPYC).", "a search for a fragment's poses among spectators with the learned potential PET-MAD (86 atoms): 173 s on 16 vCPUs (AMD EPYC).", "r²SCAN+rVV10 single point on a slab in our DFT code, with a search for lower electronic states, 3 runs (80 to 86 atoms): 135 to 317 s each on 16 vCPUs (AMD EPYC, Intel Xeon).", "optB88-vdW single point on a slab in our DFT code, with a search for lower electronic states, 3 runs (80 to 86 atoms): 40 to 164 s each on 16 vCPUs (AMD EPYC, Intel Xeon).", "RPBE single point on a slab in our DFT code, with a search for lower electronic states, 3 runs (80 to 86 atoms): 30 to 188 s each on 16 vCPUs (AMD EPYC, Intel Xeon).", "rev-vdW-DF2 force constants of an adsorbate by finite differences in our DFT code (86 atoms): 691 s on 16 vCPUs (Intel Xeon)."]}